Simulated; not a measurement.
{"film": "amorphous Ga–Zn oxide (Ga:Zn = 1:1)", "defect": "one added H", "series": "Added H atoms in amorphous Ga–Zn oxide (Ga:Zn = 1:1), from site to site", "method": "Plane-wave PAW DFT in our DFT code, at the one k-point (¼, ¼, ¼) and at the film's own fixed lattice. r²SCAN found the structures, with the middle of a smooth cutoff at 330 eV in the searches and then at 540 eV. HSE06, DD-PBE0 and HISS are single points at those structures, at 510 eV. DD-PBE0 has 1/ε∞ = 0.306 of exact exchange, by the film's calculated ε∞, and HISS is a double range-separated hybrid. An even number of electrons was relaxed without spin, and then tested for a lower magnetic state in r²SCAN, but in the hybrids only at saddles with a narrow gap. \"HSE06, relaxed\" is no single point, but has each structure converged again in HSE06. At each charge DFT relaxed starting structures about the site, and for a full shell that stayed there a learned potential proposed more. The lowest form at the site was taken, which needn't be the lowest in the cell. Where hops were searched, it then settled, step by step, into any lower minimum that it reaches with its electrons kept, either over less than 0.2 eV or, if that minimum is no hop away, by a way no higher than its lowest hop. Values are for the settled form unless they say otherwise. H was searched throughout one sphere, of radius 3.5 Å about an O, so its forms lie at different places. At +1 it's a hydroxyl. At −1 it was searched as H⁻ on metal, and separately as a hydroxyl beside two electrons that metals trap within 4.2 Å of the H, and a level takes the lower of those in each method unless it says otherwise. That second search mostly began by drawing two metals together as the O between them made way. It had no learned potential, hops or settling, so how fast its form arises is unknown, and charge 0 wasn't started from it. A formation energy has the Fermi level at the conduction edge, counts O from ½O₂ and H from ½H₂ at rest, and has Kumagai and Oba's correction for a charge's images. A level (q/q′) is the Fermi level at which those charges tie. Levels are counted from the same method's conduction edge in the perfect cell, with its atoms at rest, so a negative one is in the gap and a positive one in the band. That edge is at Γ, from a 2×2×2 mesh. Electrons that spread over more than a quarter of the atoms are the band's, and give no value. Atoms' shares and charges, lengths and harmonic wavenumbers are r²SCAN's. A free energy adds the ideal gas and three modes for each atom that comes or goes, and no other change in the film's vibrations or edges. To see whether the glass itself had relaxed, each full shell's form was undone, with any missing O put back in the best of up to 25 holes. A form one hop away wasn't, and may include such a gain. It's the end of one of the lowest few hops, and others may end lower. In, Ga and Zn count as bonded to O within 2.65, 2.35 and 2.5 Å, and to H within 2.45, 2.2 and 2.25. A bond to O is broken or made if it passes that by 0.15 Å on both sides. Coordinates are in Å from the O, the vacant site, the H or the middle of two H.", "film's_making": "The film is modelled by 8 cubic, periodic and stoichiometric cells of 162 atoms, with no surface and no hydrogen of their own. A learned potential cooled each from a melt, at 10 K/ps from 1,900 to 700 K, at no pressure. r²SCAN relaxed the cells to zero pressure, though a cube keeps a shear stress of about 1 GPa, and aged them: it put a vacancy (neutral, and +2) or a proton at each O, or a hydride beside each metal atom, relaxed, undid that and relaxed again, and kept any form that was over 0.04 eV lower with no O–O or metal–metal bond. A wider search can still find lower ones. A sputtered or ALD film isn't made so, and its structure may differ.", "known_errors": "At 34 sites r²SCAN's search was repeated with twice the effort and another seed. Of their 60 forms, 49 kept their energy within 0.05 eV. Seven came out lower, by up to 0.4 eV (about 30% of r²SCAN's gap), and four higher, by up to 0.75. Forms in five compositions were relaxed again in cells eight times as large, in r²SCAN at the lower cutoff and with no new search. Some bare vacancies then gave their electrons to the band, and fell by 0.4 to 1.5 eV (30% of r²SCAN's gap or more), so the small cell can hold forms that a film wouldn't. They were all three neutral ones whose filled level lay within 0.3 eV of the conduction edge, three of 13 from there to 0.7, and seven of nine at +1 within 0.6, but none of 13 deeper forms. With electrons kept at the defect, 39 levels moved by 0.05 eV (root mean square; 4% of that gap), and 81 formation energies by 0.06, but 20 others, in which more than five atoms move over 0.5 Å, by 0.18 (15%). At the same structures, 16 r²SCAN levels differed in VASP by 0.04 eV, and 40 formation energies by 0.07 (root mean squares; 3 and 5% of the gap). From each method's conduction edge, 29 levels lay on average 0.57 eV higher in r²SCAN than in the RPA with G₀W₀'s edge, and 0.40 higher in HSE06 (19 and 14% of G₀W₀'s gap). DD-PBE0's and HISS's differed from the RPA's by 2 and 5% of it (root mean squares), though their gaps are 17% wider. Those tests were made before the hydroxyl was searched at −1. With about twice the starts its energy stayed within 0.05 eV at 17 of 24 sites, fell at six, by up to 0.3 eV (about 25% of r²SCAN's gap), and rose at one, by 0.4. A site then also starts from the whole cell's other minima, which lowered about one in eight, by a median of 0.3 eV and up to 1.2. Others may be missed by as much. In cells eight times as large, 20 forms with two electrons trapped beside one H were relaxed again too. Five of the nine whose filled level lay over r²SCAN's conduction edge or within 0.3 eV of it gave them to the band, but none of 11 deeper ones. With their electrons kept, their levels moved by 0.05 eV (root mean square; 3% of r²SCAN's gap). With the hydroxyl, 13 r²SCAN levels differed in VASP by 0.02 eV (2% of the gap), and 11 lay on average 0.57 eV over the RPA's, HSE06's 0.36 over, DD-PBE0's 0.04 under and HISS's 0.06 over (19, 12, 1 and 2% of G₀W₀'s gap). The correction for images puts its whole charge at the H, which by a model of two point charges lowers its level by about 0.02 eV.", "lab_check": "We found no measured thermodynamic level or formation energy of this defect in an amorphous film, so those and their trends with composition are unchecked. r²SCAN and HSE06 make H a shallow donor in crystalline ZnO, In₂O₃ and β-Ga₂O₃, as H or muonium is observed to be, while DD-PBE0 and HISS put its (+1/−1) level 0.3 eV under β-Ga₂O₃'s conduction edge. In dense amorphous InGaZnO₄ each method makes the lowest H⁺ stabler than the lowest H⁻ up to the conduction edge, in all eight cells, and in HSE06 no neutral atom was stable at any of 58 sites, as measured carriers and muons imply. A hydroxyl beside two trapped electrons, which was searched after that check, is stabler than the cell's lowest H⁺ at the edge in one of them in DD-PBE0 and HISS, and in none in r²SCAN or HSE06. With no bar set, H⁻'s filled level there (at the 50 or so sites where it stood out from the valence band) was on average 27% shallower in HSE06 than a measured state that grows with H but may be OH's, and 3 to 6% deeper in HISS and DD-PBE0. Five of hydrogen's harmonic wavenumbers in crystalline ZnO and In₂O₃ were 5.3% from measured ones in r²SCAN (root mean square, with the stretches' anharmonicity taken out), which just misses our bar of 5%. HSE06's gap of amorphous InGaZnO₄ is 21% under measured ones, and DD-PBE0's and HISS's are 8 to 9% over.", "cell": {"atoms": "Ga36 Zn36 O90", "side_Å": 12.65, "film's_density_g/cm³": 5.17}, "site": "cell 8, site 152, an O that was chosen at random, apart from its cell's others", "cell's_gap_eV": {"r²SCAN": 1.34, "HSE06": 2.56, "DD-PBE0": 3.82, "HISS": 3.46, "HSE06, relaxed": 2.6}, "calculated_static_permittivity_in_the_correction": 10.8, "charges": [{"charge": "+1", "starting_structures": "56, of which 7 went to another place or bonding", "hydrogen_is": "a hydroxyl", "hydrogen": [{"nearest_O_Å": 1.003, "next_O_Å": 1.73, "between_those_O_Å": 2.7, "nearest_O's_metals": "Ga at 1.88 Å (4 O), Ga at 1.90 Å (4 O)", "Bader_charge_e": 0.64}], "from_the_chosen_site_Å": 3.52, "film's_change": {"furthest_move": "O by 0.37 Å"}, "atoms_within_3.5_Å_xyz": "H 0.00 0.00 0.00; O -0.62 0.67 0.42; O 0.70 -1.14 -1.09; Ga -1.90 1.15 -0.87; Ga -0.46 0.69 2.32; O 1.02 -0.40 2.43; Zn -0.52 -2.64 -0.75; Zn 0.42 -0.15 -2.77; O -1.17 1.10 -2.57; Ga 2.46 -1.60 -0.81; Zn 1.00 -2.28 1.85; O 1.71 1.38 -2.38; O -0.81 -2.92 1.28; O 3.31 -0.13 -0.10; O -3.33 0.04 -0.66; Zn 0.17 2.63 -2.17; O -1.75 -2.11 -2.15", "H's_wavenumbers_cm⁻¹": [2994, 1260, 844], "formation_energy_eV": {"r²SCAN": -0.47, "HSE06": -0.21, "DD-PBE0": 0.31, "HISS": 0.16, "HSE06, relaxed": -0.2}, "of_which_the_images'_correction_in_r²SCAN_eV": 0.15, "to_add_for_a_free_energy_eV": {"for its H, against 0.05 bar of H₂": {"100 °C": 0.43}}}, {"charge": "0", "searched_without": "any start from the hydroxyl beside trapped electrons, which with one electron may be a form too, and the lowest", "starting_structures": "2, of which 2 gave electrons to the conduction band", "no_form": "r²SCAN found none here, and the hybrids weren't tried."}, {"charge": "−1", "searched_as": "H⁻ on metal", "starting_structures": "45, of which 15 went to another place or bonding and 5 gave electrons to the conduction band", "hydrogen_is": "H on metal", "hydrogen": [{"nearest_O_Å": 2.395, "its_metals": "Zn at 1.59 Å (3 O), Zn at 1.79 Å (4 O)", "Bader_charge_e": -0.4}], "from_the_chosen_site_Å": 3.06, "film's_change": {"furthest_move": "O by 1.18 Å", "move_over_0.5_Å": "2 O and 2 Zn", "bonds_broken": "1 Ga–O and 4 Zn–O", "bonds_made": "2 Zn–O"}, "atoms_within_3.5_Å_xyz": "H 0.00 0.00 0.00; Zn 0.11 -0.65 -1.44; Zn 1.35 -0.44 1.09; O -0.32 -1.62 1.73; O 1.47 1.36 1.89; O -0.08 2.82 -0.12; O 1.50 0.27 -2.39; O 0.23 -2.72 -1.33; O 2.90 -0.95 -0.06; Ga 0.08 2.58 1.64; Ga -0.33 -3.01 0.47; O -1.24 -0.34 -2.81; Zn -2.26 -1.54 1.88; O -1.30 1.73 2.59; Ga 3.05 0.15 -1.49", "H's_wavenumbers_cm⁻¹": [1700, 907, 613], "highest_filled_Kohn–Sham_level_with_over_8%_on_H,_where_near_or_over_the_valence_edge_eV": {"r²SCAN": -1.27, "HSE06": -2.35, "DD-PBE0": -3.58, "HISS": -3.17, "HSE06, relaxed": -2.35}, "formation_energy_eV": {"r²SCAN": 1.23, "HSE06": 1.08, "DD-PBE0": 0.56, "HISS": 0.68, "HSE06, relaxed": 1.06}, "of_which_the_images'_correction_in_r²SCAN_eV": 0.11, "to_add_for_a_free_energy_eV": {"for its H, against 0.05 bar of H₂": {"100 °C": 0.31}}}, {"charge": "−1", "searched_as": "a hydroxyl beside two trapped electrons", "starting_structures": "85, of which 16 gave electrons to the conduction band, 16 went to another place or bonding and 2 trapped their charge elsewhere in the film", "hydrogen_is": "a hydroxyl", "hydrogen": [{"nearest_O_Å": 1.027, "next_O_Å": 1.59, "between_those_O_Å": 2.6, "nearest_O's_metals": "Ga at 1.91 Å (4 O), Zn at 2.03 Å (4 O), Zn at 2.12 Å (4 O)", "Bader_charge_e": 0.64}], "trapped_electrons": {"of_the_highest_filled_level": "Zn with 3 O has 22% (and gains 0.57 e), Ga with 3 O has 17% (and gains 0.54 e)", "closest_of_those_metals": "Zn–Ga at 2.51 Å, against 3.32 in the perfect film"}, "from_the_chosen_site_Å": 3.21, "film's_change": {"furthest_move": "O by 1.52 Å", "move_over_0.5_Å": "1 O, 2 Zn and 1 Ga", "bonds_broken": "2 Zn–O", "bonds_made": "1 Ga–O and 1 Zn–O"}, "atoms_within_3.5_Å_xyz": "H 0.00 0.00 0.00; O 0.36 -0.72 -0.64; O -0.87 1.06 0.79; Zn -0.88 -2.28 -0.25; Ga 2.20 -1.15 -0.33; Zn 0.36 0.31 -2.50; Ga -2.06 1.56 -0.48; O -1.30 1.37 -2.19; Ga -0.79 1.13 2.61; O 0.68 0.01 2.89; O 2.97 0.39 0.26; Zn 0.65 -1.86 2.34; O -2.08 -1.79 -1.65; Ga 2.47 1.95 -0.70; O -1.13 -2.53 1.74; O 2.05 -2.35 1.03; Zn 0.35 2.97 -1.59", "H's_wavenumbers_cm⁻¹": [2562, 1207, 1154], "trapped_electrons'_Kohn–Sham_level_eV": {"r²SCAN": -0.57, "HSE06": -1.23, "DD-PBE0": -2.31, "HISS": -1.75, "HSE06, relaxed": -1.25}, "formation_energy_eV": {"r²SCAN": 0.9, "HSE06": 0.77, "DD-PBE0": 0.37, "HISS": 0.78, "HSE06, relaxed": 0.75}, "of_which_the_images'_correction_in_r²SCAN_eV": 0.07, "to_add_for_a_free_energy_eV": {"for its H, against 0.05 bar of H₂": {"100 °C": 0.42}}, "relaxed_at_+1,_in_r²SCAN_at_the_lower_cutoff": {"over_the_form_given_at_+1_eV": 0.07, "film's_furthest_atom_from_its_first_place_Å": 0.66}}], "level_(+1/−1)_from_the_conduction_edge_eV": {"r²SCAN": 0.68, "HSE06": 0.49, "DD-PBE0": 0.03, "HISS": 0.26, "HSE06, relaxed": 0.47}, "that_level_with_each_form_at_−1_eV": {"searched as H⁻ on metal": {"r²SCAN": 0.85, "HSE06": 0.65, "DD-PBE0": 0.12, "HISS": 0.26, "HSE06, relaxed": 0.63}, "searched as a hydroxyl beside two trapped electrons": {"r²SCAN": 0.68, "HSE06": 0.49, "DD-PBE0": 0.03, "HISS": 0.31, "HSE06, relaxed": 0.47}}, "stable_charge_at_the_conduction_edge,_before_any_hop": {"r²SCAN": "+1", "HSE06": "+1", "DD-PBE0": "+1", "HISS": "+1", "HSE06, relaxed": "+1"}, "those_methods_agree_on_it": true, "notes": ["At charge +1, it settled outside the places or the bonding that were searched, and the values are for where it went.", "In the second form at −1, the film doesn't go back once the defect is undone, but in r²SCAN stays 0.89 eV over where it began."], "note_on_the_runs": "A run of rough relaxations has up to four, with the time of all and the steps of the longest.", "run_times": ["rough r²SCAN relaxations of a search, in our DFT code, 30 runs (162 to 163 atoms): 56 to 2,589 s each on 4 vCPUs (AMD EPYC, Intel Xeon).", "relaxations with a learned potential, and not DFT, 2 runs (163 atoms): 4 to 7 s each on one shared H100.", "rough r²SCAN relaxations of a search, in our DFT code, 27 runs (162 to 163 atoms): 8 to 33 s each on one H100.", "r²SCAN relaxation and single point, in our DFT code, 5 runs (162 to 163 atoms): 12 to 16 s each on one H100.", "single points in HSE06, DD-PBE0, HISS, with the search for lower states, in our DFT code, 4 runs (162 to 163 atoms): 36 to 50 s each on one H100.", "HSE06 relaxation and single point, in our DFT code, 4 runs (162 to 163 atoms): 21 to 27 s each on one H100.", "r²SCAN force constants by finite differences, in our DFT code, 3 runs (163 atoms): 359 to 762 s each on 8 vCPUs (AMD EPYC 9755).", "the molecule H₂ in each method, in our DFT code (2 atoms): 50 s on one H200.", "r²SCAN relaxation and single point, in our DFT code (162 atoms): 194 s on 8 vCPUs (AMD EPYC).", "single points in r²SCAN, HSE06, DD-PBE0, HISS, with the search for lower states, in our DFT code (162 atoms): 129 s on one H100.", "single points in HSE06, with the search for lower states, in our DFT code (162 atoms): 43 s on one H100."]}